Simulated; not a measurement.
{"formula": "AgCuPSe4", "space_group": "I-4", "property": "phonon spectrum", "method": {"name": "harmonic phonons by finite displacements in r²SCAN+rVV10", "program": "The DFT code for the forces and phonopy 4.13 for the dynamical matrices, with our own scripts for the force constants, their interpolation and the sums", "known_error": "In our tests on crystals that r²SCAN makes metals without moments, the entropy at 298 K was typically 2% from the measured one and at worst 13% too low (13 crystals), the highest optical frequency at Γ, without any longitudinal shift, typically 4% and at worst 14% (14), and the zone's boundary wasn't tested. Those tests had phonopy's usual interpolation, and not this one, which hasn't been tested against measurement. It's least sure for the softest sound waves, which it can make too stiff or too soft, and so for the displacements, above all in layers, chains or molecules."}, "notes": ["The force constants are from frozen waves at 4 distinct wavevectors, on a superlattice that is at least 12 Å across. The softest waves were calculated again with more k-points.", "The electrons are smeared by 0.15 eV, which weakens any anomaly that comes from the Fermi surface.", "The sums over the modes are given whether or not the crystal survives to each temperature, and leave out anharmonicity, thermal expansion and the electrons' part.", "The k-points can move a metal's low modes far: in our tests a denser mesh raised one by half in one metal, and made a large imaginary one real in another.", "An instability that the Fermi surface causes between the calculated wavevectors could be missed, as could a weak one to a uniform strain.", "The Debye temperature is that of a Debye spectrum with the same mean frequency, and can lie far from the usual one, which rests on the sound waves.", "Wavevectors q are in the reciprocal axes of the conventional cell."], "values": {"has_imaginary_modes": false, "highest_frequency_cm-1": 423, "optical_frequencies_at_gamma_cm-1": [47, 47, 47, 103, 103, 108, 128, 147, 161, 161, 170, 213, 218, 218, 218, 368, 408, 408], "frequencies_at_zone_boundary_cm-1": {"q = (1/2, 0, 1/2)": [18, 34, 38, 48, 59, 72, 79, 94, 123, 129, 137, 142, 158, 186, 204, 213, 218, 224, 365, 402, 410], "q = (1/2, 1/2, 0)": [24, 42, 46, 51, 63, 67, 78, 79, 122, 133, 137, 147, 155, 194, 202, 206, 217, 226, 369, 390, 406], "q = (0, 0, 1)": [26, 34, 34, 54, 54, 84, 84, 84, 96, 126, 128, 159, 159, 188, 196, 217, 217, 217, 358, 423, 423]}, "dispersion_cm-1": {"(ζ, 0, 0)": {"ζ = 0": [0, 0, 0, 47, 47, 47, 103, 103, 108, 128, 147, 161, 161, 170, 213, 218, 218, 218, 368, 408, 408], "ζ = 1/4*": [19, 24, 34, 42, 50, 60, 92, 99, 112, 130, 144, 154, 159, 176, 212, 215, 217, 222, 367, 404, 408], "ζ = 1/2*": [28, 32, 41, 48, 58, 69, 78, 95, 124, 126, 134, 146, 157, 188, 204, 212, 217, 225, 365, 402, 410], "ζ = 3/4*": [28, 36, 41, 50, 57, 67, 81, 89, 114, 127, 133, 149, 158, 192, 198, 212, 217, 222, 361, 414, 418], "ζ = 1": [26, 34, 34, 54, 54, 84, 84, 84, 96, 126, 128, 159, 159, 188, 196, 217, 217, 217, 358, 423, 423]}, "(ζ, ζ, 0)": {"ζ = 0": [0, 0, 0, 47, 47, 47, 103, 103, 108, 128, 147, 161, 161, 170, 213, 218, 218, 218, 368, 408, 408], "ζ = 1/8*": [12, 18, 27, 45, 48, 53, 99, 99, 110, 130, 146, 157, 160, 173, 212, 216, 218, 221, 367, 406, 408], "ζ = 1/4*": [20, 33, 40, 45, 57, 62, 87, 91, 114, 134, 141, 151, 156, 180, 210, 214, 217, 223, 368, 399, 407], "ζ = 3/8*": [24, 41, 45, 47, 65, 66, 77, 83, 121, 134, 136, 150, 154, 188, 208, 208, 217, 225, 368, 393, 406], "ζ = 1/2": [24, 42, 46, 51, 63, 67, 78, 79, 122, 133, 137, 147, 155, 194, 202, 206, 217, 226, 369, 390, 406]}, "(0, 0, ζ)": {"ζ = 0": [0, 0, 0, 47, 47, 47, 103, 103, 108, 128, 147, 161, 161, 170, 213, 218, 218, 218, 368, 408, 408], "ζ = 1/4*": [16, 16, 26, 46, 46, 46, 101, 101, 108, 127, 145, 161, 161, 172, 212, 218, 218, 218, 366, 410, 410], "ζ = 1/2*": [29, 29, 37, 45, 45, 53, 96, 96, 106, 126, 139, 161, 161, 177, 207, 217, 218, 218, 363, 415, 415], "ζ = 3/4*": [30, 34, 34, 50, 50, 72, 88, 88, 101, 126, 131, 160, 160, 184, 201, 217, 217, 217, 359, 420, 420], "ζ = 1": [26, 34, 34, 54, 54, 84, 84, 84, 96, 126, 128, 159, 159, 188, 196, 217, 217, 217, 358, 423, 423]}}, "density_of_states": {"bin_width_cm-1": 25, "percent_of_modes": [3, 16, 10, 9, 5, 13, 7, 5, 18, 1, 0, 0, 0, 0, 5, 1, 8]}, "mean_frequency_cm-1": 160, "mean_frequency_by_element_cm-1": {"Ag": 82, "Cu": 137, "P": 340, "Se": 140}, "debye_temperature_of_the_mean_frequency_K": 306, "widest_gap_cm-1": 132, "branch_groups": [{"branches": 13, "range_cm-1": [0, 161], "kinetic_energy_percent": {"Se": 60, "Ag": 22, "Cu": 15}}, {"branches": 5, "range_cm-1": [170, 226], "kinetic_energy_percent": {"Se": 75, "Cu": 22}}, {"branches": 1, "range_cm-1": [358, 369], "kinetic_energy_percent": {"P": 82, "Se": 18}}, {"branches": 2, "range_cm-1": [390, 423], "kinetic_energy_percent": {"P": 83, "Se": 17}}], "zero_point_energy_meV_per_atom": 29.7, "vibrational_free_energy_meV_per_atom": {"50 K": 28, "100 K": 22, "200 K": -3, "298 K": -39, "600 K": -191, "1000 K": -452}, "vibrational_entropy_J_per_K_mol_atoms": {"50 K": 7.7, "100 K": 16.9, "200 K": 30.4, "298 K": 39.4, "600 K": 56.1, "1000 K": 68.7}, "isochoric_heat_capacity_J_per_K_mol_atoms": {"50 K": 10.0, "100 K": 16.6, "200 K": 21.7, "298 K": 23.3, "600 K": 24.5, "1000 K": 24.8}, "isochoric_specific_heat_at_298_K_J_per_g_K": 0.314, "mean_on_site_force_constant_N_per_m": {"Ag": 61, "Cu": 87, "P": 236, "Se": 124}, "rms_displacement_along_one_axis_at_298_K_Å": {"Ag": 0.191, "Cu": 0.15, "P": 0.126, "Se": 0.149}, "rms_displacement_along_one_axis_at_0_K_Å": {"Ag": 0.055, "Cu": 0.053, "P": 0.05, "Se": 0.05}, "rms_displacement_by_axis_at_298_K_Å": {"Ag": {"c": 0.253, "perpendicular to c": 0.151}, "Cu": {"c": 0.163, "perpendicular to c": 0.144}, "P": {"c": 0.119, "perpendicular to c": 0.13}, "Se": {"c": 0.162, "perpendicular to c": 0.142}}}, "structure": {"cell": {"a": 6.094, "c": 9.164}, "sites": [["Ag", "2a", 0, 0, 0], ["Cu", "2b", 0, 0, 0.5], ["P", "2c", 0, 0.5, 0.25], ["Se", "8g", 0.2092, 0.2585, 0.3672]], "relaxed_in": "r²SCAN+rVV10", "starting_structure": "a calculated one from the Alexandria database"}, "ground_state": {"method": "r²SCAN+rVV10", "program": "dft", "energy_above_hull_meV_per_atom": 45, "magnetic_order": "none"}, "notes_on_the_results": {"notes": ["For the interpolation, each force constant is shared among its pair's periodic images, with weights that fall as the seventh power of their distance, and the shares are then adjusted to meet Born and Huang's conditions of rotational invariance and zero stress. That leaves the modes at the superlattice's own wavevectors as they were calculated.", "The zone's boundary is listed only where a wave doubles the cell. The softest mode there has 45% of its kinetic energy on Ag, 41% on Se and 11% on Cu. Ag moves furthest.", "The dispersion's lines are in the reciprocal axes of the conventional cell, and run from Γ up to the wave that doubles the primitive cell. A point with * is interpolated, which is least sure for the lowest branches, and can make a real mode imaginary, or an imaginary one real."]}, "run_times": {"this_property": ["r²SCAN+rVV10 single point (7 atoms, 8×8×8 k-mesh): 31 s on 4 vCPUs (AMD EPYC).", "r²SCAN+rVV10 single point, 72 runs: from 22 s (7 atoms, 8×8×8 k-mesh) to 1.7 min (14 atoms, 576 k-points) on 16 vCPUs, summing to 63 min.", "phonopy, phonon spectrum and thermal properties from given force constants (7 atoms): 2 s on 4 vCPUs (AMD EPYC).", "phonopy, phonon spectrum and thermal properties from given force constants (7 atoms): 2 s on 1 vCPU (Intel Xeon).", "phonopy, phonon density of states from given force constants (7 atoms): 1 s on 1 vCPU (Intel Xeon).", "phonopy, phonon dispersion from given force constants (7 atoms): 1 s on 1 vCPU (Intel Xeon).", "Together these used 17 vCPU-hours."]}}